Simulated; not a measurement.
{"fragment": "SiI3N(CH3)2", "formula": "SiC2H6NI3", "face": "tetragonal MoSi₂(112)", "about": "Part of a network of reactions for the thermal atomic layer deposition of MoSi2 on itself. The slab was cut from the crystal at rev-vdW-DF2's lattice (a = 3.215, c = 7.867 Å), and is 8.3 Å thick, with its lowest 57% of atoms held and Si outermost. In rev-vdW-DF2 it had the lowest surface energy of 19 endings of 9 low-index faces that aren't polar, each in its smallest cell, at chemical potentials midway between those of the film's equilibria with its two neighbouring solids. In rev-vdW-DF2's tests of this slab with Cl, CO and an adatom, a finer k-mesh than the energies' moved an energy of adsorption by up to 0.02 eV (1.8%), a wider cell (where the site was the same) by 0.03 eV (2.3%), and more held layers by 0.09 eV (7.4%), where the percentages are of those energies' mean size. Its outer atoms shift off their symmetric places, in patterns that lie within 0.02 eV a cell of one another. The film is taken to be this form of the crystal, though it may grow in another, or be amorphous.", "method": "Plane-wave PAW DFT. rev-vdW-DF2 made the structures and vibrations, from starts that learned potentials proposed, and r²SCAN+rVV10, optB88-vdW and RPBE are single points on those structures. optB88-vdW is close kin to rev-vdW-DF2, so their agreement shows little, and RPBE has no dispersion, so it binds large fragments too weakly. A star marks what is adsorbed. Each fragment is alone in its cell on a clean face, where a film that grows is crowded and rough. Energies are electronic, with no zero-point energy unless they say so. The slab is Mo24Si60, with its lowest 48 atoms held, in a cell of 1.24 nm² by 27.5 Å, with a dipole correction. Its k-mesh is 2×2 shifted for structures and 3×3 for energies, which are extrapolated from a Gaussian smearing of 0.2 eV. Each energy had a search for lower electronic states. rev-vdW-DF2's also tested for a magnet, and the other methods have spin only where it found one. Free molecules and solids were relaxed in rev-vdW-DF2 too, in cells and meshes of their own, and each method has one cutoff for them and the slab. Atoms count as bonded within 1.22 times the sum of their covalent radii plus 0.1 Å, and hollows of different stacking aren't told apart. Wavenumbers are with the slab held still, so by the reduced mass the stretch of a bond to one of its atoms is too low, by up to about half where that atom is much the lighter.", "search": "The learned potential PET-MAD relaxed 112 starts, which were made by bringing the free molecule down onto the face, so a form that lies behind a barrier isn't among them. It then tried 96 changes to the lowest. Another learned potential relaxed 144 more starts. DFT relaxed 5 of the proposed structures.", "known_errors": ["Against 9 binding energies of H, O and small molecules on Ru, Rh and Ir, derived from measurements, the mean absolute error was 0.33 eV (29% of the mean size) in rev-vdW-DF2, 0.49 (43%) in r²SCAN+rVV10, 0.33 (29%) in optB88-vdW and 0.29 (25%) in RPBE. In rev-vdW-DF2, all of them were too strong. RPBE's error is mostly that of NH₃ and two alkanes, which it binds too weakly or not at all. In rev-vdW-DF2, 7 differences between them of over 0.2 eV (0.61 on average) were 25% off, and 100% had the right sign. So rev-vdW-DF2 missed our pass mark (0.2 eV and 25%, with differences under 50% off and 85% right in sign). Trends between faces are barely tested. No measured case had a halogen, a precursor or a large ligand, or was on Mo or a compound.", "A random 75 early fragments were searched again, about three times as hard and from another seed. In rev-vdW-DF2 that found a state over 0.1 eV lower (3% of a mean formation energy) in 6 of them, by at most 0.8 eV. The larger ones among them had had about 50 to 65 starts on PET-MAD, where later ones have 112."], "adsorption_energy_eV": {"reaction": "SiI3N(CH3)2(g) → SiI3N(CH3)2*", "rev-vdW-DF2": -1.19, "r²SCAN+rVV10": -1.21, "optB88-vdW": -1.28, "RPBE": 0.45, "range": "1.73 eV, 168% of their mean size (0.09 eV without RPBE)", "signs": "differ, but only by RPBE's"}, "formation_energy_eV": {"reaction": "2 CH4(g) + NH3(g) + SiH4(g) + 3 HI(g) → SiI3N(CH3)2* + 6 H2(g)", "rev-vdW-DF2": -1.85, "r²SCAN+rVV10": -1.74, "optB88-vdW": -2.04, "RPBE": 0.66, "range": "2.70 eV, 172% of their mean size (0.30 eV without RPBE)", "signs": "differ, but only by RPBE's"}, "desorption": {"about": "Whole, by detailed balance with an ideal gas, assuming that every collision sticks with no barrier, on 15 sites a nm². It may react sooner. The adsorbate's atoms vibrate harmonically on a rigid slab, with imaginary modes and those under 50 cm⁻¹ raised to that, which understates the entropy of what is loosely bound.", "°C": [200, 300, 400], "rev-vdW-DF2_zero_point_change_on_adsorbing_eV": 0.03, "free_energy_of_adsorption_at_10_Pa_eV": {"rev-vdW-DF2": [0.36, 0.67, 0.97], "r²SCAN+rVV10": [0.33, 0.64, 0.95], "optB88-vdW": [0.27, 0.58, 0.88]}, "log10_rate_constant_per_s": {"rev-vdW-DF2": [7.4, 9.4, 10.8], "r²SCAN+rVV10": [7.1, 9.2, 10.6], "optB88-vdW": [6.4, 8.6, 10.1], "range": [1.0, 0.8, 0.7]}, "unbound_at_this_structure_or_too_weakly_bound_for_a_rate_in": ["RPBE"]}, "in_rev-vdW-DF2": {"bonded": "N to 1 Si", "bonds_to_the_slab_Å": {"N5–Si(s)": [2.17]}, "own_bonds_Å": {"C1–N5": 1.5, "N5–C6": 1.5, "N5–Si10": 1.84, "Si10–I11": 2.46, "Si10–I12": 2.46, "Si10–I13": 2.48}, "bader_charge_e": -0.06, "bader_charges_e": {"C1": 0.24, "N5": -1.44, "C6": 0.24, "Si10": 1.9, "I11": -0.4, "I12": -0.4, "I13": -0.42}, "work_function_eV": {"clean": 4.58, "with_it": 3.97}, "largest_move_of_a_slab_atom_Å": 0.11, "wavenumbers_cm-1": "18 23 26 43 48 52 74 78 110 111 190 194 203 248 267 273 344 386 431 441 566 846 971 1069 1079 1134 1194 1375 1399 1417 1424 1436 1441 2925 2928 2998 2998 3031 3034", "poses_and_their_eV_above_it_on_the_structures_mesh": [["N to 1 Si", 0.0], ["N to 1 Si", 0.09], ["no bond to the slab", 0.16]], "structure_Å": "C1 0.00 0.00 2.54; H2 0.20 0.22 3.60; H3 0.24 -1.05 2.32; H4 0.62 0.65 1.90; N5 -1.44 0.28 2.21; C6 -1.72 1.72 2.53; H7 -1.05 2.34 1.90; H8 -1.52 1.93 3.59; H9 -2.76 1.97 2.28; Si10 -2.54 -0.81 3.19; I11 -4.89 -0.24 2.76; I12 -2.00 -3.16 2.74; I13 -2.09 -0.36 5.59; Si(s) -1.50 0.18 0.05"}, "run_times": ["a search for a fragment's poses with the learned potential PET-MAD (97 atoms): 738 s on 16 vCPUs (AMD EPYC).", "relaxations with a learned potential, and not DFT (97 atoms): 24 s on one shared H100.", "rev-vdW-DF2 relaxation of a slab, 6 runs (84 to 97 atoms): 23 to 878 s each on 16 vCPUs (AMD EPYC).", "rev-vdW-DF2 single point on a slab, with a search for lower electronic states, 3 runs (84 to 97 atoms): 18 to 370 s each on 16 vCPUs (AMD EPYC).", "r²SCAN+rVV10 single point on a slab, with a search for lower electronic states, 2 runs (84 to 97 atoms): 123 to 161 s each on 16 vCPUs (AMD EPYC).", "optB88-vdW single point on a slab, with a search for lower electronic states, 2 runs (84 to 97 atoms): 34 to 54 s each on 16 vCPUs (AMD EPYC).", "RPBE single point on a slab, with a search for lower electronic states, 2 runs (84 to 97 atoms): 23 to 54 s each on 16 vCPUs (AMD EPYC).", "rev-vdW-DF2 force constants of an adsorbate by finite differences in the DFT code, 3 runs (97 atoms): 460 to 605 s each on 16 vCPUs (AMD EPYC)."]}